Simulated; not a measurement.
{"formula": "Li7SbO6", "space_group": "R3", "property": "electronic permittivity and Born charges", "method": {"name": "HSE06 perturbation theory, with the ions held, on the structure from r²SCAN", "program": "dft", "known_error": "In our tests of HSE06 on 19 crystals without moments, the electronic permittivity was typically 2% from the measured one, and at worst 35% too low."}, "notes": ["The indices and the reflectance, at normal incidence, hold well below the gap and above the vibrations, and the polarisability is by Clausius and Mossotti's relation. A single permittivity is a mean over directions, and the single index and the reflectance follow from the mean electronic permittivity. The principal indices are listed lowest first, and the birefringence is their spread.", "Tensors have x along a and y in the plane of a and b, and a Born tensor is that of the atom at its site's listed position, with a row for each direction of the field. An element's sites are numbered in the structure's order.", "The structure's stability wasn't tested in HSE06.", "The values leave out spin–orbit coupling.", "The remaining notes are on the crystal's structure and ground state.", "A real form can lie above another if it is made at high pressure or temperature. DFT can also misrank two forms, as r²SCAN puts rutile above anatase, and hcp Co above bcc.", "The gap in r²SCAN is typically 20 to 30% too narrow, by our tests."], "values": {"electronic_permittivity": 2.92, "refractive_index": 1.71, "principal_refractive_indices": [1.699, 1.699, 1.725], "birefringence": 0.026, "reflectance_below_the_gap": 0.068, "electronic_polarisability_Å3_per_formula_unit": 11.9, "electronic_permittivity_tensor": [[2.89, 0, 0], [0, 2.89, 0], [0, 0, 2.97]], "born_charges_e": [{"site": "Li1", "mean": 1.06, "tensor": [[1.18, 0.02, 0], [-0.02, 1.18, 0], [0, 0, 0.82]]}, {"site": "Li2", "mean": 1.01, "tensor": [[0.89, -0.17, -0.13], [-0.18, 1.07, 0.05], [-0.01, 0.01, 1.08]]}, {"site": "Li3", "mean": 1.01, "tensor": [[0.9, 0.15, 0.06], [0.19, 1.04, -0.14], [0.06, -0.05, 1.08]]}, {"site": "Sb", "mean": 4.18, "tensor": [[4.13, 0, 0], [0, 4.13, 0], [0, 0, 4.27]]}, {"site": "O1", "mean": -1.87, "tensor": [[-2.09, 0.11, 0.39], [0.09, -1.59, 0.06], [0.39, 0.06, -1.93]]}, {"site": "O2", "mean": -1.89, "tensor": [[-1.71, -0.2, -0.21], [-0.2, -2.04, -0.37], [-0.24, -0.34, -1.92]]}]}, "structure": {"cell": {"a": 5.535, "c": 14.513}, "sites": [["Li", "3a", 0, 0, 0], ["Li", "9b", 0.0058, 0.3906, 0.4609], ["Li", "9b", 0.0161, 0.7322, 0.565], ["Sb", "3a", 0, 0, 0.3475], ["O", "9b", 0.0484, 0.6738, 0.0962], ["O", "9b", 0.0573, 0.3538, 0.9325]], "relaxed_in": "r²SCAN", "starting_structure": "a calculated one from the Materials Project"}, "ground_state": {"method": "r²SCAN", "program": "dft", "energy_above_hull_meV_per_atom": 23, "magnetic_order": "none"}, "notes_on_the_results": {"notes": ["The remaining notes are on the crystal's structure and ground state.", "Another structure of this formula, one from the Materials Project in space group P1, lies 17 meV per atom below the crystal."]}, "run_times": {"this_property": ["HSE06 single point (14 atoms, 25 k-points): 8 s on 16 vCPUs (AMD EPYC).", "HSE06 DFPT permittivity and Born charges with their ground state (14 atoms, 25 k-points, further k-points of its own for the field's response): 27 s on 16 vCPUs (AMD EPYC).", "Together these used 9.3 vCPU-minutes."]}}